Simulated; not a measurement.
{"formula": "CsZnUS3", "space_group": "Cmcm", "property": "effective masses", "method": {"name": "r²SCAN+rVV10 without spin–orbit coupling or phonons, as the bare bands' conductivity masses, averaged over each edge's carriers at 300 K", "program": "The DFT code and BoltzTraP2 26.3.1", "known_error": "Our tests don't cover masses that fail their checks, or that are from a gap under 0.1 eV."}, "notes": ["Values are capped at 50 mₑ. A heavier mass is only rough, and the interpolation's noise can make it far too light.", "In reality an actinide's 5f bands are much changed by spin–orbit coupling and by correlation, which are left out, so the figures for any edge that is made of them are only a rough guide.", "The remaining notes are on the crystal's structure and ground state.", "A partly filled 5f shell has several states in r²SCAN, and a calculation can end in one that is up to 0.1 eV per atom above the lowest, with another gap and another ranking of the magnetic orders.", "The ground state's moments on uranium are the spins alone, without the orbital moments that spin–orbit coupling brings. The real moments on uranium, and their order, may be quite different, or they may vanish.", "r²SCAN puts the filled 5f levels of uranium too high and the empty ones too low, so the real gap may be much wider than r²SCAN's.", "r²SCAN+rVV10 can choose the wrong magnetic order, or give one to a crystal that really has none."], "caution": "Some of these results are doubtful; see the notes after them.", "values": {"electron_mass_mₑ": null, "hole_mass_mₑ": null}, "structure": {"cell": {"a": 4.08, "b": 15.193, "c": 10.864}, "sites": [["Cs", "4c", 0, 0.262, 0.25], ["Zn", "4c", 0, 0.5416, 0.25], ["U", "4a", 0, 0, 0], ["S", "4c", 0, 0.9509, 0.25], ["S", "8f", 0, 0.3813, 0.5676]], "relaxed_in": "r²SCAN+rVV10", "starting_structure": "a calculated one from the Open Quantum Materials Database"}, "ground_state": {"method": "r²SCAN+rVV10", "program": "dft", "energy_above_hull_meV_per_atom": 24, "magnetic_order": "ferromagnetic", "kind_of_order_is_decided_in_this_method": false}, "notes_on_the_results": {"notes": ["Carrier masses, by BoltzTraP2 on the DFT code's bands in r²SCAN+rVV10 without spin–orbit coupling, whose gap is 0.06 eV. They are averaged over the carriers in all of a band edge's valleys at 300 K, with one relaxation time. Below, k is in the reciprocal axes of the conventional cell. The figures in these notes are only a guide, and aren't given as values.", "Electrons, whose edge lies at the zone-boundary point k = (0, 1, 0): 0.12 mₑ along a, 1.69 along c and 2.27 along b, with a harmonic mean of 0.31. Their density-of-states mass, that of one band with both spins which would hold as many carriers as all their valleys do, is 0.45 mₑ. At the edge's own wavevector, the next band of its spin lies 0.08 eV higher. Among the states within 0.1 eV of the edge, that vertical distance falls to about 0.03 eV. The other spin's edge lies about 0.18 eV higher.", "Holes, whose edge lies at the zone-boundary point k = (0, 1, 0): 0.28 mₑ along a, 14.2 along c and 140 along b, with a harmonic mean of 0.81. Their density-of-states mass, that of one band with both spins which would hold as many carriers as all their valleys do, is 2.06 mₑ. At the edge's own wavevector, the next band of its spin lies 0.07 eV lower. Among the states within 0.1 eV of the edge, that vertical distance falls to zero. The other spin's edge lies about 2.99 eV lower.", "With a gap under 0.1 eV the masses are unsure, since a slight error in the levels could close it, or change a light mass greatly.", "The remaining notes are on the crystal's structure and ground state.", "The magnetic order is undecided, since the lowest states are too close to rank with confidence."]}, "run_times": {"this_property": ["r²SCAN+rVV10 single point with band energies, 6 runs (12 atoms, 320 k-points, spin-polarised): from 2.2 min (bands at 249 k-points) to 5.1 min (bands at 320 k-points) on 16 vCPUs, summing to 20 min.", "BoltzTraP2, band interpolation and Boltzmann transport (12 atoms, 10 bands, 625 irreducible k-points): 19 s on 4 vCPUs (AMD EPYC).", "Together these used 5.3 vCPU-hours."]}}